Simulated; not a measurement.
{"material": "amorphous SiO₂/largely crystalline HfO₂ with an oxide layer of 50% Ce and 50% Nb", "family": "dipole layers between amorphous silica and largely crystalline hafnia", "design": {"dopant": "Nb", "codopant": "Ce", "share": 50}, "added_cations_1e14_per_cm2": {"Ce": 3.63, "Nb": 3.63}, "method": "Learned potentials made this structure. NEP89 quenched the two films, and PET-MAD relaxed them, and then, with every mass set to 25 u, melted the middle of the stack at 5000 K, held it at 3200 K for 4.5 ps, cooled it to 1400 K in 9 ps and then to 100 K, and relaxed it. r²SCAN at 500 eV (PAW, Γ point, dipole correction) then relaxed it for up to 12 steps, towards 0.12 eV/Å. Atoms tagged 0 stayed where the potentials put them, and those tagged 2 moved as one body. The undoped stacks' and crystalline oxides' values were calculated beforehand in the DFT code, with the same PAW files. A threshold shift is the vacuum step of a blank, which is the same stack with a layer of HfO₂, less this stack's.", "check_against_measurements": "This method missed its check: for six elements, differences between mean shifts were 0.32 V off, where 0.25 was allowed and predicting no change gives 0.44. That supports a large change's direction, and not its size. The other quantities are unchecked. No measured shift was compared for Ce. No measured shift was compared for Nb.", "limits": "There is no silicon channel, gate metal or fixed charge, and the layer was put at the interface by hand. The potentials have no explicit long-range electrostatics. PET-MAD's energies favour large dipoles more than r²SCAN's do, so it probably exaggerates differences between layers. The slab's free faces can set its gap. The melt's height is fixed by an assumed volume for each oxide, which the added thickness mostly repeats.", "note": "This is one small glass. Its step scatters from glass to glass by 0.6 to 1.2 V, depending on the layer, so only the mean of many is a prediction. A state's shares are as the DFT code divides it among the atoms, and another division would give other shares.", "zero_of_the_shifts": "The blank only adds HfO₂ to HfO₂, which should shift nothing, yet its vacuum step lies 0.26 ± 0.05 V from that of the stack with no layer, for an unknown cause. So the zero of these shifts is unsure by about that much, and those from the blank were mostly more negative than the measured ones.", "threshold_shift_of_all_cells_V": {"mean": -0.477, "standard_error": 0.052, "cells": 123, "mean_from_the_stack_with_no_layer": -0.204}, "r2SCAN": {"vacuum_step_hafnia_less_silica_eV": -0.924, "slab_gap_eV": 1.546, "highest_filled_state_shares": {"O": 0.95, "Si": 0.0, "Hf": 0.04, "Ce": 0.0, "Nb": 0.0}, "lowest_empty_state_shares": {"O": 0.04, "Si": 0.0, "Hf": 0.0, "Ce": 0.96, "Nb": 0.0}, "threshold_shift_V": -0.905, "largest_force_left_eV_per_angstrom": 0.09, "dopants": {"Ce": {"effective_coordination_number": 5.22, "oxygen_bond_angstrom": 2.233, "share_of_its_oxygens_on_Si": 0.25, "share_of_its_oxygens_on_Hf": 0.55}, "Nb": {"effective_coordination_number": 4.96, "oxygen_bond_angstrom": 1.926, "share_of_its_oxygens_on_Si": 0.19, "share_of_its_oxygens_on_Hf": 0.38}}, "Si_O_Si_bridges": 43, "oxygens_on_one_Si": 10, "O_O_bonds": 0}, "structure_from_the_learned_potentials": {"cell_angstrom": [10.5, 10.5, 29.0], "elements": "O O Si O O Si O O O O Si Si O Si O O Si Si Si O Si O O O Si Si O O O O Si Si O O O O Si O O O O O Si O Si Si O Si O O O O Si O O O O O O O O Si O Si Si Si O O Si O O O O O Hf O O O O O O Hf Hf Hf Hf O Hf Hf O O O O O O O Hf O Hf O O O O O O Hf O Hf Hf O O Hf O Hf O O O O O Hf Hf Hf O O Hf O O O Hf O O O Hf Hf O O Hf O O O O Hf Hf O O Ce O O O O O O Nb O Ce O Nb Ce O O O Nb O O O O O O O Nb Ce", "tags": "10011100110111100111001010010100011010000001010000110001011001111111010121122121211112211111222221211221122211222122111111112222111221221211222211111111111111111111111111", "positions_angstrom": [[7.628, 9.63, 9.727], [4.109, 6.675, 7.151], [1.584, 4.051, 7.675], [10.124, 6.918, 14.128], [3.767, 5.801, 10.017], [2.186, 5.633, 10.235], [2.352, 7.379, 5.398], [8.678, 5.124, 7.292], [2.817, 1.737, 9.674], [8.794, 3.484, 9.395], [1.629, 8.667, 6.119], [9.121, 7.571, 13.026], [6.466, 10.306, 14.953], [1.76, 8.615, 9.331], [6.647, 10.02, 12.264], [1.655, 8.47, 7.745], [7.398, 9.168, 8.208], [6.741, 9.263, 13.734], [7.615, 0.042, 11.067], [5.966, 5.726, 11.214], [3.836, 0.393, 5.976], [2.869, 3.189, 7.207], [8.31, 8.748, 13.781], [0.127, 3.354, 7.51], [6.92, 0.894, 16.084], [7.943, 5.652, 5.928], [7.91, 9.407, 5.108], [0.589, 9.533, 9.99], [6.96, 10.434, 7.288], [1.646, 7.146, 10.012], [5.672, 6.67, 7.571], [6.789, 10.482, 5.667], [5.194, 10.15, 5.426], [3.148, 9.45, 9.534], [4.923, 0.833, 10.181], [5.534, 3.272, 6.333], [0.041, 9.639, 11.511], [0.074, 8.82, 5.631], [6.182, 8.06, 8.267], [6.534, 6.389, 6.24], [7.602, 4.289, 5.055], [2.514, 9.981, 5.724], [3.943, 3.288, 5.977], [5.008, 3.472, 10.022], [9.007, 8.393, 5.834], [4.119, 2.241, 10.578], [3.984, 0.674, 7.582], [2.973, 6.073, 6.145], [8.116, 2.613, 6.958], [3.692, 1.853, 5.223], [6.477, 5.192, 13.802], [1.636, 4.494, 9.242], [9.042, 3.619, 7.806], [3.614, 4.779, 5.323], [7.008, 1.477, 5.022], [0.629, 5.741, 16.695], [8.846, 6.849, 5.281], [5.806, 7.987, 13.905], [5.893, 2.172, 16.417], [8.65, 8.45, 7.432], [5.913, 5.393, 8.539], [3.683, 0.425, 9.152], [9.137, 10.443, 11.666], [8.511, 2.894, 10.877], [7.082, 5.326, 12.309], [5.194, 5.072, 9.962], [10.206, 8.114, 11.966], [7.69, 3.947, 11.779], [7.038, 2.917, 5.792], [7.504, 1.613, 10.733], [1.665, 5.462, 6.897], [3.619, 2.625, 12.05], [0.66, 5.964, 23.971], [6.768, 4.178, 18.073], [2.932, 4.259, 19.916], [8.3, 7.706, 21.962], [5.58, 0.71, 22.158], [0.72, 8.69, 16.198], [8.345, 2.454, 23.917], [4.254, 9.464, 20.309], [0.655, 2.465, 23.976], [8.079, 7.695, 19.818], [5.556, 6.052, 18.359], [0.253, 5.974, 18.782], [4.761, 6.43, 14.623], [0.653, 9.467, 23.978], [7.053, 4.205, 23.544], [2.882, 7.712, 19.844], [9.442, 9.44, 20.262], [4.244, 2.532, 20.266], [1.787, 9.581, 19.827], [4.264, 7.78, 18.33], [8.301, 4.203, 21.959], [8.345, 9.451, 23.923], [5.58, 4.21, 22.154], [1.802, 7.716, 23.549], [0.33, 0.712, 22.16], [2.917, 0.742, 19.788], [3.05, 7.722, 21.962], [6.937, 2.282, 19.704], [9.262, 3.888, 14.308], [8.3, 0.702, 21.964], [5.58, 7.713, 22.156], [9.424, 2.434, 20.325], [5.395, 2.56, 18.422], [0.328, 7.715, 22.162], [4.465, 2.461, 22.443], [7.051, 7.706, 23.547], [0.35, 0.536, 15.213], [8.59, 5.544, 16.184], [1.8, 0.715, 23.552], [8.35, 5.95, 23.917], [9.716, 2.46, 22.446], [9.544, 4.197, 18.471], [5.904, 2.458, 23.971], [3.096, 9.467, 23.922], [2.97, 0.028, 15.276], [1.706, 2.414, 19.947], [8.061, 4.156, 19.808], [5.539, 9.408, 18.626], [0.256, 2.511, 18.492], [1.64, 4.328, 18.342], [3.372, 5.972, 16.185], [8.257, 0.666, 19.821], [3.051, 4.213, 21.958], [3.101, 5.965, 23.912], [3.098, 2.468, 23.92], [9.718, 5.959, 22.445], [1.692, 5.931, 20.259], [9.586, 0.846, 18.3], [4.241, 5.955, 20.214], [9.714, 9.462, 22.449], [7.049, 0.705, 23.549], [4.431, 0.708, 18.386], [5.907, 5.959, 23.968], [4.468, 5.962, 22.44], [9.398, 5.95, 20.356], [0.33, 4.21, 22.16], [1.763, 0.941, 17.798], [0.62, 2.94, 16.495], [1.805, 4.213, 23.547], [4.463, 9.462, 22.447], [5.903, 9.458, 23.975], [3.051, 0.719, 21.965], [1.662, 8.9, 14.417], [5.819, 5.833, 16.284], [1.848, 5.006, 11.717], [6.93, 5.899, 19.912], [9.45, 7.549, 18.359], [3.958, 4.788, 13.697], [6.939, 9.56, 20.028], [2.317, 4.556, 16.492], [9.837, 2.545, 11.726], [0.297, 9.338, 18.145], [8.138, 1.753, 15.42], [1.95, 1.431, 15.878], [9.941, 1.69, 13.705], [3.193, 2.952, 15.939], [1.532, 7.529, 18.387], [6.968, 0.152, 17.555], [2.532, 3.868, 13.079], [1.58, 2.361, 13.872], [0.971, 10.298, 12.633], [1.512, 4.765, 14.617], [6.733, 7.755, 18.244], [8.206, 6.487, 12.301], [3.132, 7.573, 14.083], [4.184, 4.225, 18.236], [10.124, 5.328, 15.143], [7.191, 4.072, 15.722]]}, "structure_after_r2SCAN": {"cell_angstrom": [10.5, 10.5, 29.0], "elements": "O O Si O O Si O O O O Si Si O Si O O Si Si Si O Si O O O Si Si O O O O Si Si O O O O Si O O O O O Si O Si Si O Si O O O O Si O O O O O O O O Si O Si Si Si O O Si O O O O O Hf O O O O O O Hf Hf Hf Hf O Hf Hf O O O O O O O Hf O Hf O O O O O O Hf O Hf Hf O O Hf O Hf O O O O O Hf Hf Hf O O Hf O O O Hf O O O Hf Hf O O Hf O O O O Hf Hf O O Ce O O O O O O Nb O Ce O Nb Ce O O O Nb O O O O O O O Nb Ce", "tags": "10011100110111100111001010010100011010000001010000110001011001111111010121122121211112211111222221211221122211222122111111112222111221221211222211111111111111111111111111", "positions_angstrom": [[7.719, 9.607, 9.705], [4.109, 6.675, 7.151], [1.584, 4.051, 7.675], [10.536, 6.993, 13.942], [3.893, 5.718, 10.133], [2.299, 5.602, 10.249], [2.352, 7.379, 5.398], [8.678, 5.124, 7.292], [2.968, 1.707, 9.736], [8.83, 3.475, 9.401], [1.629, 8.667, 6.119], [9.364, 7.522, 12.935], [6.738, 10.311, 14.83], [1.874, 8.597, 9.314], [6.797, 9.902, 12.216], [1.655, 8.47, 7.745], [7.398, 9.168, 8.208], [7.001, 9.195, 13.689], [7.74, 0.003, 11.045], [6.199, 5.639, 11.21], [3.836, 0.393, 5.976], [2.869, 3.189, 7.207], [8.578, 8.703, 13.715], [0.127, 3.354, 7.51], [7.378, 0.792, 15.958], [7.943, 5.652, 5.928], [7.91, 9.407, 5.108], [0.738, 9.576, 9.931], [6.96, 10.434, 7.288], [1.809, 7.136, 10.017], [5.672, 6.67, 7.571], [6.789, 10.482, 5.667], [5.194, 10.15, 5.426], [3.277, 9.403, 9.51], [5.087, 0.766, 10.118], [5.534, 3.272, 6.333], [0.126, 9.584, 11.423], [0.074, 8.82, 5.631], [6.182, 8.06, 8.267], [6.534, 6.389, 6.24], [7.602, 4.289, 5.055], [2.514, 9.981, 5.724], [3.943, 3.288, 5.977], [5.198, 3.416, 9.992], [9.007, 8.393, 5.834], [4.33, 2.182, 10.566], [3.984, 0.674, 7.582], [2.973, 6.073, 6.145], [8.116, 2.613, 6.958], [3.692, 1.853, 5.223], [6.715, 5.081, 13.833], [1.706, 4.508, 9.232], [9.042, 3.619, 7.806], [3.614, 4.779, 5.323], [7.008, 1.477, 5.022], [1.039, 5.622, 16.667], [8.846, 6.849, 5.281], [6.122, 7.899, 13.955], [6.467, 2.115, 16.404], [8.65, 8.45, 7.432], [5.913, 5.393, 8.539], [3.787, 0.393, 9.156], [9.27, 10.44, 11.614], [8.662, 2.826, 10.881], [7.289, 5.226, 12.329], [5.328, 5.022, 9.997], [10.191, 8.044, 11.666], [7.883, 3.825, 11.873], [7.038, 2.917, 5.792], [7.618, 1.576, 10.739], [1.665, 5.462, 6.897], [3.903, 2.562, 12.057], [1.442, 5.838, 23.967], [7.499, 4.067, 18.04], [3.646, 4.129, 19.891], [9.082, 7.579, 21.958], [6.362, 0.584, 22.153], [1.271, 8.511, 16.143], [9.126, 2.327, 23.912], [5.014, 9.329, 20.299], [1.437, 2.338, 23.972], [8.807, 7.575, 19.823], [6.243, 5.916, 18.421], [0.955, 5.864, 18.776], [5.108, 6.322, 14.649], [1.435, 9.341, 23.973], [7.834, 4.079, 23.54], [3.607, 7.595, 19.823], [10.21, 9.318, 20.266], [5.008, 2.387, 20.287], [2.54, 9.474, 19.763], [4.965, 7.659, 18.295], [9.082, 4.077, 21.954], [9.126, 9.324, 23.918], [6.361, 4.084, 22.15], [2.584, 7.589, 23.544], [1.112, 0.586, 22.156], [3.679, 0.612, 19.812], [3.832, 7.595, 21.957], [7.723, 2.146, 19.675], [9.668, 3.924, 14.421], [9.082, 0.576, 21.96], [6.361, 7.587, 22.152], [10.215, 2.315, 20.323], [6.127, 2.428, 18.469], [1.11, 7.588, 22.157], [5.246, 2.334, 22.439], [7.833, 7.579, 23.543], [0.848, 0.427, 15.187], [8.959, 5.748, 16.078], [2.582, 0.589, 23.547], [9.131, 5.823, 23.913], [10.497, 2.333, 22.441], [10.251, 4.077, 18.467], [6.685, 2.332, 23.967], [3.878, 9.34, 23.917], [3.46, -0.05, 15.092], [2.477, 2.294, 19.893], [8.805, 4.035, 19.811], [6.268, 9.276, 18.578], [0.96, 2.375, 18.489], [2.336, 4.22, 18.272], [3.797, 5.823, 16.192], [9.044, 0.54, 19.877], [3.833, 4.087, 21.954], [3.883, 5.839, 23.908], [3.88, 2.342, 23.916], [10.499, 5.833, 22.441], [2.44, 5.79, 20.233], [10.271, 0.72, 18.287], [4.988, 5.855, 20.206], [10.495, 9.336, 22.444], [7.831, 0.579, 23.544], [5.138, 0.595, 18.39], [6.689, 5.832, 23.964], [5.25, 5.836, 22.435], [10.148, 5.826, 20.357], [1.111, 4.084, 22.156], [2.417, 0.842, 17.691], [1.172, 2.811, 16.485], [2.587, 4.086, 23.542], [5.245, 9.336, 22.442], [6.684, 9.332, 23.97], [3.832, 0.593, 21.96], [2.097, 8.857, 14.306], [6.273, 5.693, 16.302], [1.966, 4.948, 11.717], [7.676, 5.754, 19.928], [10.153, 7.439, 18.372], [4.235, 4.827, 13.539], [7.702, 9.478, 19.947], [2.692, 4.415, 16.349], [10.019, 2.469, 11.682], [1.014, 9.222, 18.092], [8.615, 1.57, 15.236], [2.451, 1.325, 15.778], [10.316, 1.615, 13.677], [3.655, 2.909, 15.691], [2.24, 7.401, 18.368], [7.525, -0.041, 17.346], [2.814, 3.852, 13.019], [1.89, 2.292, 13.794], [1.073, 10.139, 12.586], [1.826, 4.722, 14.543], [7.439, 7.601, 18.276], [8.439, 6.348, 12.386], [3.483, 7.428, 14.055], [4.956, 4.073, 18.312], [10.488, 5.47, 15.105], [7.655, 4.065, 15.728]]}, "run_times": ["melt and quench of 2 cells with the learned potential PET-MAD, 64 runs (170 atoms): 2,594 to 6,460 s each on 4 vCPUs (AMD EPYC, Intel Xeon).", "r²SCAN relaxation, 128 runs (170 atoms): 470 to 13,228 s each on 16 vCPUs (AMD EPYC, Intel Xeon).", "HSE06 single point, 4 runs (170 atoms): 803 to 1,091 s each on 16 vCPUs (AMD EPYC)."]}